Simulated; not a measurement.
{"formula": "Ba2Pt6SnSb", "space_group": "C2/m", "property": "orbital make-up of the electronic states", "method": {"name": "r²SCAN, with Löwdin's projections of the states", "program": "our DFT code", "known_error": "In our tests on 61 crystals, our DFT code and VASP agreed within 0.05 eV on a centre and 1 point on a share nine times in ten, but another choice of orbitals often changes a share by 10 to 60% of itself, and typically moves a centre by 0.1 eV, or by 0.3 for an early metal's d and 0.7 for a metal's p."}, "notes": ["Our DFT code projects the states on free atoms' orbitals, made orthogonal by Löwdin's method, and our own script averages over energy, so counts and shares are approximate.", "A shell's centre is the mean energy of the middle 80% of its filled states, over all its element's atoms, and its marks are the means around their 10% and 90% points. Its count includes its share of the bonds, so a formally empty shell has one too.", "Energies are from the Fermi level, and states are counted down to −12 eV, or −17 for Ba 5p, Sn 5s, Sn 5p, Sb 5s and Sb 5p. A shell may have gaps between its marks, so its centre is a mean and needn't be a level. Weight in a distant band can pull a mark far out, and the centre too.", "Densities of states are of both spins, and are converged to about 5%, except beside narrow peaks and in dips. Those at the Fermi level are averaged over about 0.1 eV, so beside a steep edge they take in its tail.", "The rest of the states lies in shells that aren't named, such as most elements' outer s, or in no orbital, as between the atoms. Most metals' empty p shells aren't projected on, so their neighbours' counts and shares take in part of that weight.", "The empty d shell of Ba is projected on for the shares, and not for the counts.", "The d shell of Ba is wide enough to take in part of the neighbours' states, so its weight at the Fermi level can be too high.", "These states are calculated without spin–orbit coupling, which would split Ba 5p, Pt 5d, Sb 5p and Sn 5p."], "structure": {"cell": {"a": 13.009, "b": 5.677, "c": 8.837, "beta": 132.48}, "sites": [["Ba", "4i", 0.251, 0, 0.8043], ["Pt", "4i", 0.2489, 0, 0.3829], ["Pt", "8j", 0.0333, 0.2469, 0.2859], ["Sn", "2a", 0, 0, 0], ["Sb", "2d", 0, 0.5, 0.5]], "relaxed_in": "r²SCAN", "starting_structure": "a calculated one from the Alexandria database"}, "values": {"filled_shells": {"Ba 5p": {"electrons_per_atom": 6.0, "centre_eV": -13.49, "lower_mark_eV": -13.6, "upper_mark_eV": -13.1}, "Pt 5d": {"electrons_per_atom": 9.2, "centre_eV": -3.1, "lower_mark_eV": -5.1, "upper_mark_eV": -1.4}, "Sn 5s": {"electrons_per_atom": 1.4, "centre_eV": -8.4, "lower_mark_eV": -9.4, "upper_mark_eV": -3.5}, "Sn 5p": {"electrons_per_atom": 2.9, "centre_eV": -3.67, "lower_mark_eV": -6.8, "upper_mark_eV": -0.9}, "Sb 5s": {"electrons_per_atom": 1.6, "centre_eV": -10.55, "lower_mark_eV": -11.5, "upper_mark_eV": -4.5}, "Sb 5p": {"electrons_per_atom": 3.5, "centre_eV": -4.24, "lower_mark_eV": -7.2, "upper_mark_eV": -1.0}}, "states_at_the_fermi_level_per_eV_per_atom": 0.39, "mean_states_per_eV_per_atom_in_ranges_from_the_fermi_level": {"−1.5 to 0 eV": 0.54, "−0.3 to 0 eV": 0.39, "0 to 0.3 eV": 0.43, "0 to 1.5 eV": 0.44}, "shares_at_the_fermi_level_percent": {"Pt 5d": 45, "Sb 5p": 13, "Ba 5d": 11, "Sn 5p": 10, "Sb 5s": 1, "Sn 5s": 1, "the rest": 19}, "states_at_the_fermi_level_per_eV_per_atom_of_its_element": {"Ba 5d": 0.21, "Pt 5d": 0.29, "Sn 5s": 0.024, "Sn 5p": 0.39, "Sb 5s": 0.05, "Sb 5p": 0.49}}, "ground_state": {"method": "r²SCAN", "program": "our DFT code", "energy_above_hull_meV_per_atom": 38, "magnetic_order": "none"}, "notes_on_the_results": {"notes": ["Within 1.5 eV of the Fermi level the density of states, per eV and atom and averaged over about 0.1 eV, is highest (1.33) at the lower end of that range. Within 1.5 eV of the Fermi level it is lowest (0.25) at −0.50 eV."]}, "run_times": {"this_property": ["Our DFT code, r²SCAN single point with density of states, 2 runs (10 atoms, 7×7×7 k-mesh, 14×14×14 k-mesh for the density of states): 73 s each on 16 vCPUs (AMD EPYC).", "Of these, the runs added for the analysis of the shells (methods run: r²SCAN) used 19 vCPU-minutes.", "Of these, the runs added for the analysis of the Fermi level (methods run: r²SCAN) used 19 vCPU-minutes.", "A calculation may also rest on runs that weren't added for it."]}}